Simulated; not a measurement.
{"formula": "TiTaO4", "space_group": "I4_1md", "property": "lattice thermal conductivity", "of": {"temperature_K": 600}, "method": {"name": "the phonons' Boltzmann equation with three-phonon, four-phonon and isotope scattering but none by spins, and wave-like tunnelling between branches, on forces from r²SCAN+U", "program": "The DFT code, phono3py 4.13 and FourPhonon 1.3, with our own scripts for the force constants", "known_error": "In our test of r²SCAN near 300 K on 7 crystals with such strongly damped phonons, it was typically a factor of 1.4 from the measured value, and mostly too low. None of those was a metal or a magnet, or held hydrogen."}, "notes": ["The crystal is taken as perfectly ordered, and any mixing of its elements on one kind of site, as in a solid solution, would usually lower the conductivity, and greatly if their masses differ widely.", "The conductivity is a mean over directions, for the perfect lattice as it is at 0 K, whether or not that survives to this temperature.", "The force constants were fitted to the forces in 58 randomly displaced supercells, with Born charges found by perturbation theory with PBEsol+U, on the crystal as relaxed in that, with a U of 4 eV on Ti.", "The strongest bonds set the cubic forces' share, which says little of a loosely held atom.", "The carriers' medians are weighted by the heat that each mode carries, and that of the free path needn't be the product of the other two. These medians follow whichever modes still carry the heat, so more scattering can raise them.", "Branches are counted from the lowest at each wavevector.", "The phonons' mesh has 686 wavevectors, and a listed mode's share of the heat is that of all its equivalent wavevectors together. The modes nearest Γ also stand for the longer waves that the mesh misses, so their shares, and those of the lowest frequencies, depend on the mesh.", "Tunnelling between branches is in the conductivity, and is left out of the shares of the heat and of the medians.", "The grains' walls are taken to scatter every phonon. The values by axis within one grain have the bulk crystal's tunnelling.", "An element's sites are numbered in the order in which the structure lists them.", "The heat capacity and the diffusivity too are the vibrations' alone.", "Wavevectors q are in the reciprocal axes of the conventional cell.", "The values leave out spin–orbit coupling.", "The remaining notes are on the crystal's structure and ground state.", "r²SCAN+U can choose the wrong magnetic order, or give one to a crystal that really has none.", "A U can give moments to a compound with one d electron that really has none, as it does the metal SrVO₃, and VO₂, whose ions really pair."], "caution": "Some of these results are doubtful; see the notes after them.", "values": {"conductivity_W_per_m_K": 4.7, "conductivity_by_axis_W_per_m_K": {"a": 4.9, "b": 4.9, "c": 4.4}, "isotopically_pure_conductivity_W_per_m_K": 4.8, "conductivity_in_100_nm_grains_W_per_m_K": 3.6, "conductivity_by_axis_within_one_100_nm_grain_W_per_m_K": {"a": 3.7, "b": 3.7, "c": 3.4}, "frequency_below_which_heat_is_carried_in_100_nm_grains_cm-1": {"50%": 79, "90%": 293}, "percent_of_heat_by_the_lowest_three_branches_in_100_nm_grains": 62, "lattice_thermal_diffusivity_mm2_per_s": 1.4, "isochoric_heat_capacity_MJ_per_m3_K": 3.35, "heat_carriers": {"median_free_path_nm": 21, "median_speed_km_per_s": 3.0, "median_lifetime_ps": 5.7, "percent_of_heat_capacity_that_carries_half_the_heat": 0.56}, "frequency_below_which_heat_is_carried_cm-1": {"50%": 69, "90%": 241}, "percent_of_heat_by_frequency_cm-1": {"0 to 50": 28, "50 to 100": 39, "100 to 150": 13, "150 to 200": 7, "200 to 250": 4, "250 to 300": 3, "300 to 350": 2, "over 350": 5}, "percent_of_heat_by_branch": {"1": 28, "2": 23, "3": 21, "4": 4, "5": 5, "6": 3, "7 to 36": 17}, "modes_that_carry_the_most_heat": [{"branch": 1, "at": "q = (1/7, 0, 0)", "equivalent_wavevectors": 4, "frequency_cm-1": 17, "speed_km_per_s": 2.3, "lifetime_ps": 150, "percent_of_heat": 6.4}, {"branch": 2, "at": "q = (1/7, 0, 0)", "equivalent_wavevectors": 4, "frequency_cm-1": 26, "speed_km_per_s": 3.5, "lifetime_ps": 54, "percent_of_heat": 5.3}, {"branch": 3, "at": "q = (1/7, 0, 1/7)", "equivalent_wavevectors": 8, "frequency_cm-1": 74, "speed_km_per_s": 6.3, "lifetime_ps": 7.0, "percent_of_heat": 4.0}, {"branch": 3, "at": "q = (1/7, 0, 0)", "equivalent_wavevectors": 4, "frequency_cm-1": 57, "speed_km_per_s": 7.6, "lifetime_ps": 7.9, "percent_of_heat": 3.6}, {"branch": 3, "at": "q = (0, 0, 1/7)", "equivalent_wavevectors": 2, "frequency_cm-1": 53, "speed_km_per_s": 6.7, "lifetime_ps": 17, "percent_of_heat": 3.3}, {"branch": 1, "at": "q = (1/7, 0, 1/7)", "equivalent_wavevectors": 8, "frequency_cm-1": 32, "speed_km_per_s": 2.8, "lifetime_ps": 29, "percent_of_heat": 3.3}, {"branch": 2, "at": "q = (1/7, 0, 1/7)", "equivalent_wavevectors": 8, "frequency_cm-1": 43, "speed_km_per_s": 3.8, "lifetime_ps": 14, "percent_of_heat": 2.9}, {"branch": 2, "at": "q = (2/7, 1/7, 0)", "equivalent_wavevectors": 8, "frequency_cm-1": 64, "speed_km_per_s": 6.1, "lifetime_ps": 5.8, "percent_of_heat": 2.3}], "heat_capacity_weighted_anharmonic_linewidth_percent_of_frequency": 4.5, "cubic_forces_at_classical_thermal_displacements_percent_of_harmonic": 21, "four_phonon_percent_of_heat_carrying_phonons_scattering": 13, "tunnelling_percent_of_conductivity": 16}, "structure": {"cell": {"a": 6.654, "c": 6.193}, "sites": [["Ti", "4a", 0, 0, 0], ["Ta", "4a", 0, 0, 0.4888], ["O", "8b", 0, 0.198, 0.7374], ["O", "8b", 0, 0.2017, 0.2633]], "relaxed_in": "r²SCAN+U (U = 1.4 eV on Ti)", "starting_structure": "a calculated one from the Materials Project"}, "ground_state": {"method": "r²SCAN+U", "program": "dft", "energy_above_hull_meV_per_atom": 0, "magnetic_order": "antiferromagnetic"}, "notes_on_the_results": {"notes": ["The forces are those of the antiferromagnetic state that was calculated, at 0 K. Its spins or orbitals then have less symmetry than the crystal, so the fit averages the force constants over their domains, and misses the harmonic forces by 2.4%. Heat that the spins carry is left out, and so is their scattering of phonons. That scattering would lower the lattice's part, above all where the spins are disordered. In our test at 300 K, MnF₂, MnO and MnTe, and NiO and Fe₂O₃ with a U, came out at 0.7 to 1.4 times their measured conductivities, but Cr₂O₃ at 3.4 times.", "The conductivity would be 13% higher without four-phonon scattering, and 1% higher in the relaxation-time approximation.", "Our own correction for the longest sound waves, which phono3py's mesh samples poorly, gives 13% of the conductivity.", "Tunnelling isn't calculated again for the mean values without four-phonon scattering, with one isotope of each element and in grains, but is held at 0.78 W/(m K).", "By the fitted force constants, the lowest optical mode at Γ is 111 cm⁻¹, moving the atoms mostly perpendicular to c, with 44% of its kinetic energy on Ta, 29% on Ti and 27% on O (21% on O2); and the lowest mode of the waves that double the cell, at q = (1/2, 0, 1/2), is 57 cm⁻¹, moving the atoms mostly perpendicular to c, with 90% of its kinetic energy on Ta.", "At 600 K its phonons are strongly damped. Heat then also shifts their frequencies, which is left out, and can change the value by a third or more.", "A separate calculation of its harmonic spectrum, by frozen waves, found no imaginary mode at its own wavevectors."]}, "run_times": {"this_property": ["Drawing of randomly displaced supercells: 3 s on 4 vCPUs (AMD EPYC).", "r²SCAN+U single point, 62 runs (spin-polarised): from 33 s (72 atoms, 2×2×2 k-mesh) to 3.3 min (120 atoms, 12 k-points) on 16 vCPUs, summing to 98 min.", "PBEsol+U single point, 4 runs (24 atoms, spin-polarised): from 10 s (18 k-points, light settings) to 15 s (32 k-points) on 4 vCPUs (AMD EPYC), summing to 47 s.", "PBEsol+U single point (24 atoms, 128 k-points, spin-polarised): 20 s on 16 vCPUs (AMD EPYC).", "PBEsol+U search for the lowest filling of the orbitals, 2 runs (24 atoms, 16 k-points, spin-polarised, light settings): 6 to 54 s each on 4 vCPUs (AMD EPYC).", "PBEsol+U relaxation (24 atoms, 32 k-points, spin-polarised, 5 steps): 19 s on 16 vCPUs (AMD EPYC).", "PBEsol+U single point with band energies, 2 runs (24 atoms, 128 k-points, spin-polarised): 33 s (bands at 46 k-points) and 42 s (bands at 88 k-points) on 16 vCPUs (AMD EPYC).", "PBEsol+U DFPT permittivity and Born charges with their ground state (24 atoms, 63 k-points, 256-point k-mesh for the field's response in a reduced basis, spin-polarised): 6.7 min on 32 vCPUs (AMD EPYC).", "phono3py and FourPhonon, phonon Boltzmann transport with three-phonon scattering and randomly sampled four-phonon processes, after a fit of force constants to given forces (12 atoms, 686 three-phonon q-points): 3.2 min on 16 vCPUs (AMD EPYC).", "Together these used 31 vCPU-hours."]}}